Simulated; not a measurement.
{"formula": "Cu3MnSe4", "space_group": "P-43m", "property": "phonon spectrum", "method": {"name": "harmonic phonons by finite displacements in r²SCAN", "program": "The DFT code for the forces and phonopy 4.13 for the interpolation, with our own scripts for the force constants and sums", "known_error": "In our tests on crystals that r²SCAN makes magnetic metals, the highest optical frequency at Γ, without any longitudinal shift, was typically 4% from the measured one and at worst 19% (12 crystals), but it gave a stable ferromagnet (hcp Co) a large imaginary mode in two programs."}, "notes": ["The force constants are from frozen waves at 4 distinct wavevectors, on a superlattice that is at least 11 Å across.", "The electrons are smeared by 0.15 eV, which weakens any anomaly that comes from the Fermi surface.", "The sums over the modes are given whether or not the crystal survives to each temperature, and leave out anharmonicity, thermal expansion, the electrons' part and the spins' part.", "The k-points can move a metal's low modes far: in our tests a denser mesh raised one by half in one metal, and made a large imaginary one real in another.", "An instability that the Fermi surface causes between the calculated wavevectors could be missed, as could a weak one to a uniform strain.", "The Debye temperature is that of a Debye spectrum with the same mean frequency, and can lie far from the usual one, which rests on the sound waves.", "The dispersion's lines are in the reciprocal axes of the conventional cell, and run from Γ up to the wave that doubles the primitive cell. A point with * is interpolated, which is least sure for the lowest branches, and can make a real mode imaginary.", "The remaining notes are on the crystal's structure and ground state.", "Without a U, r²SCAN can turn an insulating sulfide or selenide with moments into a metal, as r²SCAN did GaV₄S₈ in our tests, though most such metals had no gap in HSE06 either.", "r²SCAN can give a metal moments that are too large, or that the real one lacks, and can choose the wrong order."], "caution": "The crystal's structure or ground state is in some doubt; see the notes after the results.", "structure": {"cell": {"a": 5.583}, "sites": [["Cu", "3c", 0, 0.5, 0.5], ["Mn", "1b", 0.5, 0.5, 0.5], ["Se", "4e", 0.2554, 0.2554, 0.2554]], "relaxed_in": "r²SCAN", "starting_structure": "a calculated one, made by putting other elements into a structure from the Materials Project or the Crystallography Open Database and relaxing it with the learned potential PET-OMat"}, "values": {"has_imaginary_modes": false, "highest_frequency_cm-1": 284, "optical_frequencies_at_gamma_cm-1": [65, 65, 65, 107, 107, 107, 150, 150, 150, 162, 173, 173, 190, 190, 190, 200, 200, 200, 282, 282, 282], "frequencies_at_zone_boundary_cm-1": {"X": [34, 34, 64, 64, 69, 70, 106, 113, 113, 128, 149, 149, 159, 172, 181, 191, 191, 192, 202, 202, 204, 280, 281, 281], "M": [35, 59, 64, 64, 74, 74, 94, 112, 122, 134, 134, 152, 152, 183, 183, 190, 193, 193, 202, 202, 203, 280, 282, 282], "R": [43, 43, 43, 76, 76, 76, 90, 90, 106, 138, 138, 138, 187, 187, 187, 191, 195, 195, 195, 201, 201, 284, 284, 284]}, "dispersion_cm-1": {"(ζ, 0, 0)": {"ζ = 0": [0, 0, 0, 65, 65, 65, 107, 107, 107, 150, 150, 150, 162, 173, 173, 190, 190, 190, 200, 200, 200, 282, 282, 282], "ζ = 1/8*": [13, 13, 24, 65, 65, 65, 107, 108, 108, 147, 150, 150, 162, 173, 175, 190, 190, 191, 200, 200, 200, 282, 282, 282], "ζ = 1/4*": [24, 24, 46, 64, 64, 67, 107, 110, 110, 139, 150, 150, 161, 172, 178, 190, 190, 191, 201, 201, 202, 281, 282, 282], "ζ = 3/8*": [32, 32, 62, 64, 64, 69, 106, 112, 112, 131, 149, 149, 160, 172, 180, 190, 190, 192, 202, 202, 204, 280, 281, 281], "ζ = 1/2": [34, 34, 64, 64, 69, 70, 106, 113, 113, 128, 149, 149, 159, 172, 181, 191, 191, 192, 202, 202, 204, 280, 281, 281]}, "(ζ, ζ, 0)": {"ζ = 0": [0, 0, 0, 65, 65, 65, 107, 107, 107, 150, 150, 150, 162, 173, 173, 190, 190, 190, 200, 200, 200, 282, 282, 282], "ζ = 1/8*": [19, 22, 31, 64, 65, 66, 107, 109, 109, 146, 147, 150, 163, 174, 176, 190, 190, 191, 200, 201, 201, 281, 282, 282], "ζ = 1/4*": [36, 39, 53, 61, 66, 70, 105, 111, 113, 138, 141, 150, 161, 176, 179, 190, 191, 191, 202, 202, 202, 280, 281, 282], "ζ = 3/8*": [40, 51, 62, 63, 69, 73, 99, 112, 119, 134, 136, 151, 155, 181, 182, 190, 192, 192, 202, 202, 203, 280, 282, 282], "ζ = 1/2": [35, 59, 64, 64, 74, 74, 94, 112, 122, 134, 134, 152, 152, 183, 183, 190, 193, 193, 202, 202, 203, 280, 282, 282]}, "(ζ, ζ, ζ)": {"ζ = 0": [0, 0, 0, 65, 65, 65, 107, 107, 107, 150, 150, 150, 162, 173, 173, 190, 190, 190, 200, 200, 200, 282, 282, 282], "ζ = 1/8*": [25, 25, 37, 64, 66, 66, 108, 108, 110, 146, 146, 147, 164, 175, 175, 190, 190, 191, 201, 201, 201, 281, 282, 282], "ζ = 1/4*": [41, 41, 58, 64, 68, 68, 106, 106, 116, 139, 139, 142, 167, 179, 179, 191, 191, 192, 202, 202, 202, 280, 282, 282], "ζ = 3/8*": [45, 45, 48, 72, 72, 74, 97, 97, 113, 138, 138, 139, 175, 184, 184, 193, 193, 194, 199, 202, 202, 282, 283, 283], "ζ = 1/2": [43, 43, 43, 76, 76, 76, 90, 90, 106, 138, 138, 138, 187, 187, 187, 191, 195, 195, 195, 201, 201, 284, 284, 284]}}, "density_of_states": {"bin_width_cm-1": 20, "percent_of_modes": [0, 3, 9, 13, 2, 11, 6, 7, 7, 17, 12, 0, 0, 2, 10]}, "mean_frequency_cm-1": 151, "mean_frequency_by_element_cm-1": {"Cu": 137, "Mn": 218, "Se": 145}, "debye_temperature_of_the_mean_frequency_K": 291, "widest_gap_cm-1": 76, "branch_groups": [{"branches": 6, "range_cm-1": [0, 76], "kinetic_energy_percent": {"Se": 50, "Cu": 43}}, {"branches": 15, "range_cm-1": [90, 204], "kinetic_energy_percent": {"Se": 54, "Cu": 42}}, {"branches": 3, "range_cm-1": [280, 284], "kinetic_energy_percent": {"Mn": 63, "Se": 31}}], "zero_point_energy_meV_per_atom": 28.2, "vibrational_free_energy_meV_per_atom": {"50 K": 27, "100 K": 22, "200 K": 0, "298 K": -33, "600 K": -179, "1000 K": -431}, "vibrational_entropy_J_per_K_mol_atoms": {"50 K": 5.3, "100 K": 14.1, "200 K": 27.9, "298 K": 37.1, "600 K": 54.0, "1000 K": 66.7}, "isochoric_heat_capacity_J_per_K_mol_atoms": {"50 K": 8.7, "100 K": 16.8, "200 K": 22.2, "298 K": 23.7, "600 K": 24.6, "1000 K": 24.8}, "isochoric_specific_heat_at_298_K_J_per_g_K": 0.337, "mean_on_site_force_constant_N_per_m": {"Cu": 85, "Mn": 178, "Se": 119}, "rms_displacement_along_one_axis_at_298_K_Å": {"Cu": 0.129, "Mn": 0.103, "Se": 0.114}, "rms_displacement_along_one_axis_at_0_K_Å": {"Cu": 0.051, "Mn": 0.045, "Se": 0.045}}, "ground_state": {"method": "r²SCAN", "program": "dft", "energy_above_hull_meV_per_atom": 32, "magnetic_order": "ferromagnetic", "kind_of_order_is_decided_in_this_method": false}, "notes_on_the_results": {"notes": ["The zone's boundary is listed only where a wave doubles the cell. The softest mode there has 55% of its kinetic energy on Se and 37% on Cu, and moves the atoms mostly across the wavevector. Cu moves furthest.", "The forces are those of its calculated ferromagnetic order at 0 K.", "The remaining notes are on the crystal's structure and ground state.", "The magnetic order is undecided, since the lowest states are too close to rank with confidence."]}, "run_times": {"this_property": ["r²SCAN single point (8 atoms, 864 k-points, spin-polarised): 48 s on 4 vCPUs (AMD EPYC).", "r²SCAN single point, 15 runs (spin-polarised): from 76 s (8 atoms, 864 k-points) to 4.7 min (16 atoms, 432 k-points) on 16 vCPUs (AMD EPYC), summing to 37 min.", "phonopy, phonon spectrum and thermal properties from given force constants (8 atoms): 2 s on 4 vCPUs (AMD EPYC).", "phonopy, phonon density of states from given force constants (8 atoms): 2 s on 4 vCPUs (AMD EPYC).", "phonopy, phonon dispersion from given force constants (8 atoms): 2 s on 4 vCPUs (AMD EPYC).", "Together these used 10 vCPU-hours."]}}